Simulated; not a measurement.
{"formula": "Ti11O14", "space_group": "P-1", "property": "orbital make-up of the electronic states", "method": {"name": "r²SCAN+U (U = 1.4 eV on Ti), with Löwdin's projections of the states", "program": "our DFT code", "known_error": "In our tests on eleven compounds of Cr to Ni, VASP's U, which acts on other orbitals than our DFT code's, gave the d states 1 to 9 points more of the valence edge, in one made the lowest empty state another band's, and moved the d states' centre up by up to 0.4 eV and the anion's p down by up to 0.6 in the five where those were compared, while another choice of orbitals often changes a share by 10 to 60% of itself."}, "notes": ["Our DFT code projects the states on free atoms' orbitals, made orthogonal by Löwdin's method, and our own script averages over energy, so counts and shares are approximate.", "A shell's centre is the mean energy of the middle 80% of its filled states, over all its element's atoms, and its marks are the means around their 10% and 90% points. Its count includes its share of the bonds, so a formally empty shell has one too.", "What a shell has below the lowest energy that is counted, as in the 2s bands of N, O and F, is left out, so its count can be short.", "Energies are from the valence-band top, and states are counted down to −12 eV. A shell may have gaps between its marks, so its centre is a mean and needn't be a level. Weight in a distant band can pull a mark far out, and the centre too.", "The U lowers the filled states of the shell that it acts on and raises the empty ones, so these figures depend on its size.", "The shares of the highest filled and the lowest empty state are means over any states that are degenerate with them. Those within 0.3 eV can differ, since a flatter band nearby can outweigh that state.", "The rest of the states lies in shells that aren't named, such as most elements' outer s, or in no orbital, as between the atoms. Most metals' empty p shells aren't projected on, so their neighbours' counts and shares take in part of that weight.", "The remaining notes are on the crystal's structure and ground state.", "r²SCAN+U can choose the wrong magnetic order, or give one to a crystal that really has none.", "A U can give moments to a compound with one d electron that really has none, as it does the metal SrVO₃, and VO₂, whose ions really pair.", "With a U, an order of the d orbitals can distort a crystal far more than it really does."], "caution": "The crystal's structure or ground state is in some doubt; see the notes after the results.", "values": {"filled_shells": {"Ti 3d": {"electrons_per_atom": 2.4, "centre_eV": -3.2, "lower_mark_eV": -7.2, "upper_mark_eV": -0.3}, "O 2p": {"electrons_per_atom": 5.0, "centre_eV": -6.02, "lower_mark_eV": -7.5, "upper_mark_eV": -4.3}}, "shares_within_0.3_eV_of_the_valence_band_top_percent": {"Ti 3d": 87, "O 2p": 12, "the rest": 1}, "shares_within_0.3_eV_of_the_conduction_band_bottom_percent": {"Ti 3d": 87, "O 2p": 11, "the rest": 2}, "shares_of_the_highest_filled_state_percent": {"Ti 3d": 87, "O 2p": 12, "the rest": 1}, "shares_of_the_lowest_empty_state_percent": {"Ti 3d": 86, "O 2p": 12, "the rest": 2}}, "structure": {"cell": {"a": 5.144, "b": 5.173, "c": 10.763, "alpha": 85.24, "beta": 77, "gamma": 70.31}, "sites": [["Ti", "1a", 0, 0, 0], ["Ti", "2i", 0.0715, 0.4933, 0.8516], ["Ti", "2i", 0.2014, 0.5098, 0.5824], ["Ti", "2i", 0.2657, 0.0027, 0.4309], ["Ti", "2i", 0.3749, 0.4924, 0.2697], ["Ti", "2i", 0.4378, 0.0041, 0.1363], ["O", "2i", 0.0465, 0.7339, 0.4247], ["O", "2i", 0.1168, 0.2398, 0.2858], ["O", "2i", 0.1786, 0.7467, 0.1399], ["O", "2i", 0.2352, 0.2533, 0.0024], ["O", "2i", 0.3005, 0.753, 0.8628], ["O", "2i", 0.4055, 0.2369, 0.7183], ["O", "2i", 0.4847, 0.74, 0.5607]], "relaxed_in": "r²SCAN+U (U = 1.4 eV on Ti)", "starting_structure": "a calculated one from the Materials Project"}, "ground_state": {"method": "r²SCAN+U", "program": "our DFT code", "energy_above_hull_meV_per_atom": 43, "magnetic_order": "antiferromagnetic"}, "notes_on_the_results": {"notes": ["The remaining notes are on the crystal's structure and ground state.", "The crystal's relaxation began in space group C2/m with 25 atoms in the primitive cell, and didn't keep that symmetry.", "The lowest calculated mixture of competing phases rests on the fitted energy of Ti, with which that metal's compounds are usually off by 0.1 eV for each of its atoms, and seldom by over 0.3. Alloys and other metal-rich compounds of Ti are left out in r²SCAN+U, and one of them might lower the mixture.", "Against the structure on which the magnetic orders were first compared, the lowest one's relaxation shifts atoms by up to 0.13 Å.", "The electrons with a U may settle in several states, and this is the lowest that a search found in this cell."]}, "run_times": {"this_property": ["Our DFT code, r²SCAN+U single point with density of states (50 atoms, 108 k-points, 432-point k-mesh for the density of states, spin-polarised): 21 min on 16 vCPUs (AMD EPYC)."]}}